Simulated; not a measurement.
{"subject": "Diffusion of one Na adatom on 4H-SiC(0001), with one H on each top Si atom", "series": ["Adatoms on 4H-SiC(0001), with one H on each top Si atom, in which the adatom changes"], "substrate": "The cell has C₄₈H₂₄Si₄₈ and one adatom, in 10.65 × 10.65 Å at 120°, and is 26.3 Å high. The slab was cut from the bulk crystal, with 4 bilayers and an H-capped back. The lowest bilayer and its H are held. Its lattice constants are r²SCAN+rVV10's. It ends on a hexagonally stacked bilayer, which is one of this polytype's two sorts of terrace. The clean slab was relaxed in each semilocal method, also from one random shake, which found nothing lower by over 0.02 eV.", "method": {"r²SCAN+rVV10": "Plane-wave PAW in the DFT code, with a cutoff of 510 eV (the middle of a smooth one), 2 × 2 k-points centred on Γ, Gaussian smearing of 0.01 eV extrapolated to zero, and a dipole correction. Spin is collinear, with a free moment. Each site and saddle is converged to 0.03 eV/Å on DFT's own forces, and each saddle's DFT curvature along its path is negative or nearly zero, unless a doubt says otherwise. Forces had an SCF tolerance of 1e-6 eV an atom, which is looser than the default. Each energy had the default, and the program's search for lower electronic states.", "rev-vdW-DF2": "Converged in the same way in the same cell, with a cutoff of 510 eV. Its points began at r²SCAN+rVV10's, and it had no search of its own for other sites or paths.", "PBEsol": "Converged in the same way in the same cell, with a cutoff of 510 eV. Its points began at r²SCAN+rVV10's, and it had no search of its own for other sites or paths.", "HSE06+D3(BJ)": "Single points on r²SCAN+rVV10's structures, at 510 eV, with the search for lower electronic states. D3 has its published weights, under which its coefficients can jump along a path, so the barriers are HSE06's without it. Only each route's highest saddle was repeated.", "search": "The learned potential PET-MAD-S v1.6.0, corrected to this case's 56 r²SCAN+rVV10 points, proposed the structures. From 6 unlike places it found 2 sites and traced 1 path between sites. Exchange with the surface's atoms isn't covered. Every energy here is DFT's, but which sites a saddle joins, and the stability of each point in other directions, rest on that corrected potential. Two uncorrected potentials also relaxed starts on and between the surface's caps. DFT tried 2 proposals of theirs, which gave no site under the lowest until then. Routes that stop at a minimum beneath the surface weren't sought.", "left_out": "The energies have no zero-point or thermal part, and no spin–orbit coupling. The cell is neutral, and the surface has no defects but those named."}, "known_errors": ["Against 87 measured barriers on flat faces, mostly of metals, r²SCAN+rVV10's median error is 26% (0.08 eV), more often too high than too low, which misses our mark of 20%. Between cases that share an adatom or a substrate and differ by over 0.1 eV, it has the right order in 169 of 186 pairs, with a mean error of 47% of the mean difference. The measurements have errors too, and those of different laboratories sometimes differ severalfold. Only 9 of them aren't on metals (Ge(001), Si(001), TiO2(110), graphene), and there the median error is 31% (0.09 eV), or 26% in PBEsol.", "Against 26 measured adsorption energies of metal atoms, nearly all on metals, r²SCAN+rVV10's median error is 26% (0.53 eV; always guessing the measured median gives 15%), and it binds too strongly in 21. That misses our mark of 10%.", "A harder search from other starts, begun on another potential, was made for 19 random cases of this sort (4 slower ones, on the less symmetric faces above all, had not ended, and may do worse). It changed 1 of 18 barriers by over 0.03 eV (+0.12 eV), and 3 more had a value in only one of the searches. Rearranged structures are only met by chance, and it met one over 0.1 eV below the usual search's lowest in 4 of those cases. In one its lowest site was 0.1 eV (3%) lower.", "Thicker or wider slabs of this sort weren't tried with an adatom."], "meanings": "An adsorption energy is from the clean slab and the free atom, and is negative where the atom binds. A barrier for hopping is the highest saddle on the lowest route that was found from the adatom's lowest site to a copy of it, less that site's energy. A structure counts as rearranged, and not as a site, if an atom of the slab has left its place, or if the adatom lies over 2 Å below where it would touch the slab from above (by covalent radii). Hydrogen isn't counted in that height, and at a site the hydrogens may have turned, and one may have left its atom, by up to 4.2 Å.", "doubts": ["Some of these results are doubtful; see the notes after them."], "energies_eV": {"barrier for hopping, in the easiest direction": {"r²SCAN+rVV10": 0.039, "rev-vdW-DF2": 0.025, "PBEsol": 0.093, "HSE06": 0.016}, "adsorption energy": {"r²SCAN+rVV10": -0.244, "rev-vdW-DF2": -0.253, "PBEsol": -0.394, "HSE06+D3(BJ)": -0.294}}, "agreement_between_methods": ["The barrier for hopping spans 0.077 eV among these 4 methods, or 178% of their mean size.", "The adsorption energy spans 0.150 eV among these 4 methods, or 51% of their mean size.", "They agree on the sign of each energy that more than one of them gives."], "rates_per_second": {"about": "At 25, 100, 250 and 400 °C, for crossing one copy of that saddle from the site that its barrier counts from, by transition-state theory with no tunnelling or recrossing. Every method takes r²SCAN+rVV10's prefactors, which treat the adatom alone, on a held slab, as a quantum harmonic oscillator. The prefactors haven't been checked against measurements, and an error of 0.1 eV in a barrier changes a rate 49-fold at 25 °C and 5.6-fold at 400 °C.", "hopping, in the easiest direction": {"prefactor": "2.4e12, 2.4e12, 2.4e12, 2.4e12 (from vibrations of 2.4, 2.4 and 2.8 THz at the site, and 2.5 and 2.6 THz across the saddle)", "note": "The barrier is under 3 kT from 25 °C in r²SCAN+rVV10, rev-vdW-DF2 and HSE06, and from 100 °C in PBEsol. The motion is then no longer by separate hops, and the rate is only a scale.", "r²SCAN+rVV10": "5.3e11, 7.1e11, 1.0e12, 1.2e12", "rev-vdW-DF2": "9.1e11, 1.1e12, 1.4e12, 1.5e12", "PBEsol": "6.4e10, 1.3e11, 3.0e11, 4.8e11", "HSE06": "1.3e12, 1.5e12, 1.7e12, 1.8e12", "fastest_over_slowest": "20, 11, 5.5, 3.8"}}, "routes_in_r²SCAN+rVV10": {"barrier for hopping, in the easiest direction": "Routes of this height span the whole plane. On the corrected potential one of them has 2 moves, of 1.7 and 1.8 Å, and advances by (-2.7, 1.5) Å."}, "sites_and_saddles_in_r²SCAN+rVV10": {"lowest site": {"nearest_neighbours_A": "3 H at 2.32, 3 Si at 3.50", "height_over_the_clean_slab's_outermost_atom_A": 1.48, "most_displaced_atom_of_the_slab": "Si, by 0.05 Å", "adatom's_Bader_charge_e": 0.58, "adatom's_Hirshfeld_moment_muB": 0.35, "cell's_moment_muB": 1.0, "atoms_around_the_adatom_A": "Na 0.00 0.00 0.00; H -1.77 0.00 -1.50; H 0.89 -1.54 -1.50; H 0.89 1.54 -1.50; Si -1.78 0.00 -3.01; Si 0.89 -1.54 -3.01; Si 0.89 1.54 -3.02; C 0.00 0.00 -3.59; H -1.77 3.06 -1.48; H 3.53 0.00 -1.48; H -1.77 -3.06 -1.48"}, "saddle of the hop": {"energy_over_the_lowest_site_eV": 0.039, "nearest_neighbours_A": "2 H at 2.31, 1 H at 3.09, 1 H at 3.18, 2 Si at 3.58", "height_over_the_clean_slab's_outermost_atom_A": 1.7, "most_displaced_atom_of_the_slab": "Si, by 0.05 Å", "adatom's_Bader_charge_e": 0.51, "adatom's_Hirshfeld_moment_muB": 0.43, "cell's_moment_muB": 1.0, "adatom's_rough_share_of_the_motion_along_the_path": 1.0, "atoms_around_the_adatom_A": "Na 0.00 0.00 0.00; H -0.04 -1.54 -1.72; H -0.04 1.54 -1.72; H 2.58 0.00 -1.70; H -2.68 0.00 -1.70; Si -0.05 -1.54 -3.24; Si -0.05 1.54 -3.23; C -0.93 0.00 -3.81; Si 2.61 0.00 -3.21; Si -2.71 0.00 -3.21"}, "other site 1": {"energy_over_the_lowest_site_eV": 0.013, "nearest_neighbours_A": "1 H at 2.31, 1 H at 2.36, 1 H at 2.37, 1 Si at 3.52, 2 Si at 3.56", "height_over_the_clean_slab's_outermost_atom_A": 1.53, "most_displaced_atom_of_the_slab": "Si, by 0.05 Å", "adatom's_Bader_charge_e": 0.57, "adatom's_Hirshfeld_moment_muB": 0.37, "cell's_moment_muB": 1.0, "atoms_around_the_adatom_A": "Na 0.00 0.00 0.00; H -0.86 1.48 -1.56; H 1.78 -0.05 -1.55; H -0.85 -1.57 -1.55; Si -0.86 1.48 -3.07; Si 1.80 -0.06 -3.07; Si -0.86 -1.59 -3.07; H 1.80 3.00 -1.54; H -3.50 -0.06 -1.54; H 1.79 -3.11 -1.54; C 0.92 1.48 -3.65; C -1.75 -0.06 -3.65; C 0.92 -1.60 -3.65"}}, "clean_surface": {"band_edges_on_a_Γ_centred_3x3_mesh_from_the_vacuum_eV": {"r²SCAN+rVV10": [-6.13, -3.29], "HSE06+D3(BJ)": [-6.49, -3.07]}, "the_same_at_the_k_points_of_the_adatom's_runs,_which_can_miss_the_edges": {"r²SCAN+rVV10": [-6.13, -3.29], "HSE06+D3(BJ)": [-6.49, -3.07]}}, "free_atom": {"moment_muB": {"r²SCAN+rVV10": 1.0, "rev-vdW-DF2": 1.0, "PBEsol": 1.0, "HSE06+D3(BJ)": 1.0}}, "notes_on_the_results": {"doubts": ["Its lowest site leaves the surface's caps whole. One or two starts with the atom inside the surface's bonds to H gave no converged structure with such a bond open, which doesn't rule out a lower one.", "In r²SCAN+rVV10 the lowest site, saddle of the hop and other site 1 have partly filled or nearly touching levels, so the energy and moment there may depend on the cell and the k-mesh, and no polaron was sought.", "For the saddle of the hop, the program warned in HSE06+D3(BJ) of small band overlap.", "For the lowest site and saddle of the hop, the program warned in HSE06+D3(BJ) of unstable filling.", "In HSE06+D3(BJ) the lowest site and saddle of the hop have partly filled or nearly touching levels, so the energy and moment there may depend on the cell and the k-mesh, and no polaron was sought."]}, "run_times": ["r²SCAN+rVV10 relaxation of a clean slab (120 atoms): 69 s on 16 vCPUs (AMD EPYC).", "search for sites and paths on the learned potential PET-MAD-S v1.6.0 (121 atoms): 102 s on 16 vCPUs (Intel Xeon).", "r²SCAN+rVV10 single points that steer the search in the DFT code, 8 runs (121 atoms): 10 to 38 s each on one H100.", "search for sites and paths on the learned potential PET-MAD-S v1.6.0, corrected to the DFT points so far, 5 runs (121 atoms): 105 to 187 s each on 16 vCPUs (AMD EPYC).", "r²SCAN+rVV10 points that settle a minimum, and its search for lower states, in the DFT code, 7 runs (121 atoms): 47 to 121 s each on one H100.", "r²SCAN+rVV10 points that settle a saddle, and its search for lower states, in the DFT code, 2 runs (121 atoms): 64 to 112 s each on one H100.", "search for sites between the caps, on the learned potential PET-MAD-S v1.6.0 (121 atoms): 55 s on 16 vCPUs (AMD EPYC).", "search for sites between the caps, on the learned potential PET-OMat-S v1.0.0 (121 atoms): 40 s on 16 vCPUs (AMD EPYC).", "r²SCAN+rVV10 single point of a clean slab, with the search for lower states, in the DFT code (120 atoms): 82 s on 16 vCPUs (AMD EPYC).", "r²SCAN+rVV10 states of a free atom in the DFT code (1 atoms): 128 s on 8 vCPUs (Intel Xeon).", "r²SCAN+rVV10 single point of a clean slab, for its band edges, in the DFT code (120 atoms): 12 s on one H200.", "rev-vdW-DF2 relaxation of a clean slab, 2 runs (120 atoms): 32 to 186 s each on 16 vCPUs (Intel Xeon, Intel Xeon 6975P-C).", "rev-vdW-DF2 points that settle a minimum, and its search for lower states, in the DFT code, 3 runs (121 atoms): 39 to 47 s each on one H100.", "PBEsol relaxation of a clean slab, 2 runs (120 atoms): 14 to 62 s each on 16 vCPUs (AMD EPYC, Intel Xeon 6975P-C).", "PBEsol points that settle a minimum, and its search for lower states, in the DFT code, 3 runs (121 atoms): 59 to 119 s each on one H100.", "r²SCAN+rVV10 single points for the adatom's vibrations in the DFT code, 2 runs (121 atoms): 28 to 29 s each on one H100.", "rev-vdW-DF2 single point of a clean slab, with the search for lower states, in the DFT code (120 atoms): 129 s on 16 vCPUs (Intel Xeon).", "rev-vdW-DF2 states of a free atom in the DFT code (1 atoms): 24 s on 8 vCPUs (AMD EPYC).", "rev-vdW-DF2 points that settle a saddle, and its search for lower states, in the DFT code (121 atoms): 51 s on one H100.", "PBEsol single point of a clean slab, with the search for lower states, in the DFT code (120 atoms): 102 s on 16 vCPUs (Intel Xeon).", "PBEsol states of a free atom in the DFT code (1 atoms): 26 s on 8 vCPUs (Intel Xeon).", "PBEsol points that settle a saddle, and its search for lower states, in the DFT code (121 atoms): 42 s on one H100.", "HSE06+D3(BJ) single point of a clean slab, with the search for lower states, in the DFT code (120 atoms): 382 s on 32 vCPUs (AMD EPYC).", "HSE06+D3(BJ) states of a free atom in the DFT code (1 atoms): 64 s on 8 vCPUs (Intel Xeon).", "HSE06+D3(BJ) single point of a clean slab, for its band edges, in the DFT code (120 atoms): 96 s on 32 vCPUs (AMD EPYC 9755).", "HSE06+D3(BJ) single points, with the search for lower states, in the DFT code (121 atoms): 123 s on one H100."]}